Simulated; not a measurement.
{"formula": "SrCaZn3", "space_group": "Cmcm", "property": "electric field gradients and quadrupole couplings", "method": {"name": "r²SCAN", "program": "dft", "known_error": "In our tests on 74 crystals, 83 quadrupole couplings of various elements lay typically 10% from the measured ones, and within 25% four times in five, though small ones can be far off."}, "notes": ["The gradients are for atoms at rest. Vzz is the tensor's principal value of largest size. A coupling is the size of eQVzz/h, for the isotope's tabulated quadrupole moment Q (Stone, IAEA, INDC(NDS)-0833, 2021). A site's number counts its element's sites in the structure's order."], "caution": "Some of these results are doubtful; see the notes after them.", "values": {"sites": {"Sr": {"Vzz_1e21_V_per_m2": -1.61, "asymmetry": 0.43, "isotope": "87Sr", "quadrupole_coupling_size_MHz": 11.9, "highest_NQR_line_MHz": 1.95}, "Ca": {"Vzz_1e21_V_per_m2": -0.65, "asymmetry": 0.25, "isotope": "43Ca", "quadrupole_coupling_size_MHz": 0.637, "highest_NQR_line_MHz": 0.136}, "Zn1": {"Vzz_1e21_V_per_m2": 6.15, "asymmetry": 0.12, "Vzz_axis": "along a", "isotope": "67Zn", "quadrupole_coupling_size_MHz": 18.1, "highest_NQR_line_MHz": 5.43}, "Zn2": {"Vzz_1e21_V_per_m2": 6.32, "asymmetry": 0.09, "Vzz_axis": "along a", "isotope": "67Zn", "quadrupole_coupling_size_MHz": 18.7, "highest_NQR_line_MHz": 5.59}, "Zn3": {"Vzz_1e21_V_per_m2": 4.74, "asymmetry": 0.91, "Vzz_axis": "along a", "isotope": "67Zn", "quadrupole_coupling_size_MHz": 14.0, "highest_NQR_line_MHz": 3.75}}}, "structure": {"cell": {"a": 4.232, "b": 26.843, "c": 4.489}, "sites": [["Sr", "4c", 0, 0.072, 0.25], ["Ca", "4c", 0, 0.794, 0.25], ["Zn", "4c", 0, 0.3786, 0.25], ["Zn", "4c", 0, 0.4755, 0.25], ["Zn", "4c", 0, 0.6705, 0.25]], "relaxed_in": "r²SCAN", "starting_structure": "a calculated one from the Alexandria database"}, "ground_state": {"method": "r²SCAN", "program": "dft", "energy_above_hull_meV_per_atom": 25, "magnetic_order": "none"}, "notes_on_the_results": {"notes": ["At Sr and Ca, a coarser mesh of k-points may change the gradient by up to a quarter, or by 0.04 × 10²¹ V/m² where it is small.", "Where the asymmetry is near 1, Vzz's sign and axis say little."]}, "run_times": {"this_property": ["r²SCAN single point with electric field gradients, 2 runs (10 atoms): 19 s (720 k-points) and 32 s (1,600 k-points) on 16 vCPUs (AMD EPYC)."]}}